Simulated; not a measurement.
{"formula": "C19H18OS", "space_group": "P-1", "property": "electric field gradients and quadrupole couplings", "method": {"name": "r²SCAN+rVV10", "program": "dft", "known_error": "In our tests on 74 crystals, 83 quadrupole couplings of various elements lay typically 10% from the measured ones, and within 25% four times in five, though small ones can be far off."}, "notes": ["The gradients are for atoms at rest. Vzz is the tensor's principal value of largest size. A coupling is the size of eQVzz/h, for the isotope's tabulated quadrupole moment Q (Stone, IAEA, INDC(NDS)-0833, 2021). A site's number counts its element's sites in the structure's order.", "Our tests had no ²H. Where water or a CH₃, NH₃ or NH₄ group turns, a measured coupling is an average, and can be far smaller.", "The remaining notes are on the crystal's structure and ground state.", "In a crystal of molecules, the gap in r²SCAN+rVV10 was typically 35 to 45% narrower than by G₀W₀ in our tests."], "caution": "Some of these results are doubtful; see the notes after them.", "values": {"sites": {"C1": {"Vzz_1e21_V_per_m2": 1.09, "asymmetry": 0.75}, "C2": {"Vzz_1e21_V_per_m2": -3.05, "asymmetry": 0.93}, "C3": {"Vzz_1e21_V_per_m2": 2.69, "asymmetry": 0.08}, "C4": {"Vzz_1e21_V_per_m2": -1.49, "asymmetry": 0.14}, "C5": {"Vzz_1e21_V_per_m2": 3.37, "asymmetry": 0.54}, "C6": {"Vzz_1e21_V_per_m2": 2.69, "asymmetry": 0.17}, "C7": {"Vzz_1e21_V_per_m2": 0.65, "asymmetry": 0.76}, "C8": {"Vzz_1e21_V_per_m2": 2.23, "asymmetry": 0.6}, "C9": {"Vzz_1e21_V_per_m2": 0.71, "asymmetry": 0.29}, "C10": {"Vzz_1e21_V_per_m2": 2.68, "asymmetry": 0.21}, "C11": {"Vzz_1e21_V_per_m2": 2.74, "asymmetry": 0.16}, "C12": {"Vzz_1e21_V_per_m2": 2.19, "asymmetry": 0.63}, "C13": {"Vzz_1e21_V_per_m2": 2.86, "asymmetry": 0.32}, "C14": {"Vzz_1e21_V_per_m2": 2.62, "asymmetry": 0.26}, "C15": {"Vzz_1e21_V_per_m2": 2.79, "asymmetry": 0.17}, "C16": {"Vzz_1e21_V_per_m2": 2.7, "asymmetry": 0.21}, "C17": {"Vzz_1e21_V_per_m2": 2.66, "asymmetry": 0.2}, "C18": {"Vzz_1e21_V_per_m2": 2.71, "asymmetry": 0.21}, "C19": {"Vzz_1e21_V_per_m2": 2.96, "asymmetry": 0.26}, "H1": {"Vzz_1e21_V_per_m2": 2.76, "asymmetry": 0.03, "isotope": "2H", "quadrupole_coupling_size_MHz": 0.191, "highest_NQR_line_MHz": 0.145}, "H2": {"Vzz_1e21_V_per_m2": 3.04, "asymmetry": 0.08, "isotope": "2H", "quadrupole_coupling_size_MHz": 0.21, "highest_NQR_line_MHz": 0.162}, "H3": {"Vzz_1e21_V_per_m2": 2.79, "asymmetry": 0.04, "isotope": "2H", "quadrupole_coupling_size_MHz": 0.193, "highest_NQR_line_MHz": 0.146}, "H4": {"Vzz_1e21_V_per_m2": 2.88, "asymmetry": 0.06, "isotope": "2H", "quadrupole_coupling_size_MHz": 0.199, "highest_NQR_line_MHz": 0.153}, "H5": {"Vzz_1e21_V_per_m2": 2.77, "asymmetry": 0.03, "isotope": "2H", "quadrupole_coupling_size_MHz": 0.192, "highest_NQR_line_MHz": 0.145}, "H6": {"Vzz_1e21_V_per_m2": 2.9, "asymmetry": 0.07, "isotope": "2H", "quadrupole_coupling_size_MHz": 0.2, "highest_NQR_line_MHz": 0.154}, "H7": {"Vzz_1e21_V_per_m2": 2.88, "asymmetry": 0.07, "isotope": "2H", "quadrupole_coupling_size_MHz": 0.199, "highest_NQR_line_MHz": 0.153}, "H8": {"Vzz_1e21_V_per_m2": 2.78, "asymmetry": 0.02, "isotope": "2H", "quadrupole_coupling_size_MHz": 0.192, "highest_NQR_line_MHz": 0.145}, "H9": {"Vzz_1e21_V_per_m2": 2.8, "asymmetry": 0.04, "isotope": "2H", "quadrupole_coupling_size_MHz": 0.193, "highest_NQR_line_MHz": 0.147}, "H10": {"Vzz_1e21_V_per_m2": 2.79, "asymmetry": 0.03, "isotope": "2H", "quadrupole_coupling_size_MHz": 0.193, "highest_NQR_line_MHz": 0.146}, "H11": {"Vzz_1e21_V_per_m2": 2.76, "asymmetry": 0.04, "isotope": "2H", "quadrupole_coupling_size_MHz": 0.191, "highest_NQR_line_MHz": 0.145}, "H12": {"Vzz_1e21_V_per_m2": 2.7, "asymmetry": 0.03, "isotope": "2H", "quadrupole_coupling_size_MHz": 0.187, "highest_NQR_line_MHz": 0.142}, "H13": {"Vzz_1e21_V_per_m2": 2.93, "asymmetry": 0.07, "isotope": "2H", "quadrupole_coupling_size_MHz": 0.203, "highest_NQR_line_MHz": 0.156}, "H14": {"Vzz_1e21_V_per_m2": 2.79, "asymmetry": 0.04, "isotope": "2H", "quadrupole_coupling_size_MHz": 0.192, "highest_NQR_line_MHz": 0.147}, "H15": {"Vzz_1e21_V_per_m2": 2.83, "asymmetry": 0.07, "isotope": "2H", "quadrupole_coupling_size_MHz": 0.196, "highest_NQR_line_MHz": 0.15}, "H16": {"Vzz_1e21_V_per_m2": 2.87, "asymmetry": 0.08, "isotope": "2H", "quadrupole_coupling_size_MHz": 0.198, "highest_NQR_line_MHz": 0.152}, "H17": {"Vzz_1e21_V_per_m2": 2.88, "asymmetry": 0.07, "isotope": "2H", "quadrupole_coupling_size_MHz": 0.199, "highest_NQR_line_MHz": 0.153}, "H18": {"Vzz_1e21_V_per_m2": 2.87, "asymmetry": 0.07, "isotope": "2H", "quadrupole_coupling_size_MHz": 0.198, "highest_NQR_line_MHz": 0.152}, "O": {"Vzz_1e21_V_per_m2": 13.9, "asymmetry": 0.2, "Vzz_axis": "at 36° to its shortest bond (to C)", "isotope": "17O", "quadrupole_coupling_size_MHz": 8.61, "highest_NQR_line_MHz": 2.56}, "S": {"Vzz_1e21_V_per_m2": -24.6, "asymmetry": 0.73, "isotope": "33S", "quadrupole_coupling_size_MHz": 41.2, "highest_NQR_line_MHz": 22.4}}}, "structure": {"cell": {"a": 5.493, "b": 10.176, "c": 13.783, "alpha": 109.77, "beta": 96.11, "gamma": 91.31}, "sites": [["C", "2i", 0.009, 0.1058, 0.4056], ["C", "2i", 0.0703, 0.0022, 0.6843], ["C", "2i", 0.1603, 0.3949, 0.5655], ["C", "2i", 0.1926, 0.1869, 0.3813], ["C", "2i", 0.2154, 0.1223, 0.2774], ["C", "2i", 0.2289, 0.2431, 0.7915], ["C", "2i", 0.2286, 0.7323, 0.0077], ["C", "2i", 0.2478, 0.1192, 0.7087], ["C", "2i", 0.2475, 0.5234, 0.2325], ["C", "2i", 0.2691, 0.1172, 0.1007], ["C", "2i", 0.2806, 0.7347, 0.8286], ["C", "2i", 0.3588, 0.1559, 0.2062], ["C", "2i", 0.371, 0.7714, 0.9335], ["C", "2i", 0.3934, 0.3571, 0.8107], ["C", "2i", 0.4021, 0.1529, 0.0324], ["C", "2i", 0.3959, 0.774, 0.3311], ["C", "2i", 0.4119, 0.7704, 0.7596], ["C", "2i", 0.4402, 0.1118, 0.6481], ["C", "2i", 0.4178, 0.6484, 0.2504], ["H", "2i", -0.0264, 0.4054, 0.5342], ["H", "2i", 0.0551, 0.8762, 0.5201], ["H", "2i", 0.0324, 0.7195, 0.981], ["H", "2i", 0.0806, 0.2504, 0.8386], ["H", "2i", 0.0561, 0.5491, 0.2242], ["H", "2i", 0.0921, 0.06, 0.0736], ["H", "2i", 0.1013, 0.68, 0.8007], ["H", "2i", 0.1616, 0.3224, 0.6082], ["H", "2i", 0.2394, 0.4965, 0.6182], ["H", "2i", 0.2843, 0.6336, 0.016], ["H", "2i", 0.2598, 0.8113, 0.0853], ["H", "2i", 0.2724, 0.4859, 0.2985], ["H", "2i", 0.2482, 0.7812, 0.3786], ["H", "2i", 0.2801, 0.437, 0.1633], ["H", "2i", 0.3307, 0.1199, 0.9507], ["H", "2i", 0.3322, 0.7456, 0.6796], ["H", "2i", 0.3733, 0.4536, 0.8737], ["H", "2i", 0.4624, 0.0149, 0.586], ["O", "2i", 0.0548, 0.0067, 0.2378], ["S", "2i", 0.3558, 0.3399, 0.4637]], "relaxed_in": "r²SCAN+rVV10", "starting_structure": "a measured one from the Crystallography Open Database"}, "ground_state": {"method": "r²SCAN+rVV10", "program": "dft", "energy_above_hull_meV_per_atom": 150, "magnetic_order": "none"}, "notes_on_the_results": {"notes": ["By Löwdin's projections, O's p orbital along the axis of Vzz holds 1.28 electrons, and the two across it 1.67 each on average. These counts move charge from anions to cations, so they compare only between sites with like neighbours, and to about 0.03 electron. In our tests such counts followed large changes of a gradient, but not always those of about 10%.", "Where the asymmetry is near 1, Vzz's sign and axis say little.", "The remaining notes are on the crystal's structure and ground state.", "Its volume ends 8% smaller than in the measured structure from which it began. The calculation leaves out thermal and zero-point expansion."]}, "run_times": {"this_property": ["r²SCAN+rVV10 single point with electric field gradients (78 atoms, 72 k-points): 21 s on 16 vCPUs (AMD EPYC).", "r²SCAN+rVV10 single point (78 atoms, 72 k-points): 44 s on 16 vCPUs (AMD EPYC).", "Together these used 17 vCPU-minutes."]}}